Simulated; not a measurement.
{"fragment": "Zr(CH3NCH2)(N(CH3)2)3", "formula": "ZrC8H23N4", "face": "D0₂₃-ZrAl₃(110)", "about": "Part of a network of reactions for the thermal atomic layer deposition of ZrAl3 on itself. The slab was cut from the crystal at rev-vdW-DF2's lattice (a = 4.007, c = 17.296 Å), and is 8.6 Å thick, with its lowest 57% of atoms held and Al outermost. In rev-vdW-DF2 it had the lowest surface energy of 26 endings of 5 low-index faces that aren't polar, each in its smallest cell, at chemical potentials midway between those of the film's equilibria with its two neighbouring solids. In rev-vdW-DF2's tests of this slab with Cl, CO and an adatom, a finer k-mesh than the energies' moved an energy of adsorption by up to 0.03 eV (1.9%), a wider cell (where the site was the same) by 0.01 eV (0.7%), and more held layers by 0.05 eV (3.6%), where the percentages are of those energies' mean size. The film is taken to be this form of the crystal, though it may grow in another, or be amorphous.", "method": "Plane-wave PAW DFT. rev-vdW-DF2 made the structures and vibrations, from starts that learned potentials proposed, and r²SCAN+rVV10, optB88-vdW and RPBE are single points on those structures. optB88-vdW is close kin to rev-vdW-DF2, so their agreement shows little, and RPBE has no dispersion, so it binds large fragments too weakly. A star marks what is adsorbed. Each fragment is alone in its cell on a clean face, where a film that grows is crowded and rough. Energies are electronic, with no zero-point energy unless they say so. The slab is Al110Zr30, with its lowest 80 atoms held, in a cell of 2.45 nm² by 27.5 Å, with a dipole correction. Its k-mesh is 2×2 shifted for structures and 2×2 shifted for energies, which are extrapolated from a Gaussian smearing of 0.2 eV. Each energy had a search for lower electronic states. rev-vdW-DF2's also tested for a magnet, and the other methods have spin only where it found one. Free molecules and solids were relaxed in rev-vdW-DF2 too, in cells and meshes of their own, and each method has one cutoff for them and the slab. Atoms count as bonded within 1.22 times the sum of their covalent radii plus 0.1 Å, and hollows of different stacking aren't told apart. Wavenumbers are with the slab held still, so by the reduced mass the stretch of a bond to one of its atoms is too low, by up to about half where that atom is much the lighter.", "search": "The learned potential PET-MAD relaxed 112 starts, which were made by docking it at random sites. It then tried 96 changes to the lowest. Another learned potential relaxed 144 more starts. DFT relaxed 4 of the proposed structures.", "known_errors": ["Against 9 binding energies of H, O and small molecules on Ru, Rh and Ir, derived from measurements, the mean absolute error was 0.33 eV (29% of the mean size) in rev-vdW-DF2, 0.49 (43%) in r²SCAN+rVV10, 0.33 (29%) in optB88-vdW and 0.29 (25%) in RPBE. In rev-vdW-DF2, all of them were too strong. RPBE's error is mostly that of NH₃ and two alkanes, which it binds too weakly or not at all. In rev-vdW-DF2, 7 differences between them of over 0.2 eV (0.61 on average) were 25% off, and 100% had the right sign. So rev-vdW-DF2 missed our pass mark (0.2 eV and 25%, with differences under 50% off and 85% right in sign). Trends between faces are barely tested. No measured case had a halogen, a precursor or a large ligand, or was on Mo or a compound.", "In all 26 whole reactions that were checked against tabulated enthalpies (of metal halides, carbonyls and RuO₄), all four methods put the way from the gaseous precursor to the film too far uphill, by a mean 1.6 to 1.9 eV a molecule (47% to 57% of the mean size). Their spread doesn't show this error, and how it's shared among the steps is unknown.", "A random 75 early fragments were searched again, about three times as hard and from another seed. In rev-vdW-DF2 that found a state over 0.1 eV lower (3% of a mean formation energy) in 6 of them, by at most 0.8 eV. The larger ones among them had had about 50 to 65 starts on PET-MAD, where later ones have 112."], "first_starts_that_became_something_else_on_PET-MAD": {"Zr(CH3NCH2)(N(CH3)2)2* + N(CH3)2*": 4}, "formation_energy_eV": {"reaction": "Zr(solid) + 8 CH4(g) + 4 NH3(g) → Zr(CH3NCH2)(N(CH3)2)3* + 10.5 H2(g)", "rev-vdW-DF2": 3.32, "r²SCAN+rVV10": 3.96, "optB88-vdW": 2.87, "RPBE": 7.48, "range": "4.61 eV, 105% of their mean size (1.09 eV without RPBE)", "signs": "agree"}, "in_rev-vdW-DF2": {"bonded": "Zr to 3 Al and 1 Zr; C to 1 Al; N to 1 Al (×3)", "bonds_to_the_slab_Å": {"Zr1–Al(s)": [2.92, 3.21, 3.34], "Zr1–Zr(s)": [3.59], "C2–Al(s)": [2.06], "N5–Al(s)": [1.99], "N23–Al(s)": [2.02], "N32–Al(s)": [2.06]}, "own_bonds_Å": {"Zr1–N5": 2.2, "C2–N5": 1.5, "N5–C6": 1.48, "Zr1–N14": 2.07, "C10–N14": 1.45, "N14–C15": 1.45, "Zr1–N23": 2.31, "C19–N23": 1.48, "N23–C24": 1.48, "Zr1–N32": 2.27, "C28–N32": 1.48, "N32–C33": 1.48}, "bader_charge_e": -1.45, "bader_charges_e": {"Zr1": 2.05, "C2": -0.33, "N5": -1.37, "C6": 0.3, "C10": 0.33, "N14": -1.13, "C15": 0.35, "C19": 0.29, "N23": -1.35, "C24": 0.27, "C28": 0.29, "N32": -1.34, "C33": 0.28}, "work_function_eV": {"clean": 4.21, "with_it": 3.46}, "d_band_centre_of_the_bonded_atoms_when_clean_eV": 1.24, "largest_move_of_a_slab_atom_Å": 0.26, "poses_and_their_eV_above_it_on_the_structures_mesh": [["Zr to 3 Al and 1 Zr; C to 1 Al; N to 1 Al (×3)", 0.0], ["Zr to 4 Al and 1 Zr; C to 1 Al; N to 1 Al (×3)", 0.14], ["Zr to 3 Al and 1 Zr; C to 1 Al; N to 1 Al (×2)", 0.17], ["Zr to 3 Al and 1 Zr; N to 1 Al (×3)", 0.2]], "structure_Å": "Zr1 0.00 0.00 2.04; C2 1.74 -2.47 1.79; H3 2.31 -1.53 1.70; H4 2.05 -2.94 2.74; N5 0.28 -2.17 1.81; C6 -0.46 -3.25 2.50; H7 -0.34 -3.18 3.59; H8 -1.52 -3.22 2.24; H9 -0.07 -4.22 2.16; C10 -0.17 0.93 4.80; H11 -0.56 1.71 4.12; H12 0.65 1.40 5.38; H13 -0.99 0.69 5.52; N14 0.28 -0.24 4.08; C15 0.83 -1.22 4.99; H16 0.06 -1.60 5.69; H17 1.26 -2.07 4.45; H18 1.63 -0.77 5.61; C19 2.95 1.08 2.66; H20 3.32 0.12 2.27; H21 2.74 0.95 3.74; H22 3.77 1.82 2.54; N23 1.74 1.52 1.93; C24 1.37 2.85 2.47; H25 2.08 3.63 2.14; H26 1.37 2.84 3.57; H27 0.37 3.16 2.13; C28 -2.92 -0.72 3.09; H29 -2.67 -1.76 2.86; H30 -2.63 -0.50 4.13; H31 -4.02 -0.61 3.01; N32 -2.26 0.21 2.14; C33 -2.73 1.57 2.44; H34 -2.25 2.31 1.78; H35 -2.54 1.84 3.49; H36 -3.83 1.65 2.28; Zr(s) -0.37 0.50 -1.50; Al(s) -2.59 -0.38 0.19; Al(s) -0.33 -1.99 -0.07; Al(s) 1.99 1.64 -0.07; Al(s) 2.32 -3.50 0.10"}, "run_times": ["a search for a fragment's poses with the learned potential PET-MAD (176 atoms): 1,759 s on 16 vCPUs (AMD EPYC).", "relaxations with a learned potential, and not DFT (176 atoms): 62 s on one shared H100.", "rev-vdW-DF2 relaxation of a slab, 5 runs (140 to 176 atoms): 65 to 1,183 s each on 16 vCPUs (AMD EPYC, Intel Xeon).", "rev-vdW-DF2 single point on a slab, with a search for lower electronic states, 3 runs (140 to 176 atoms): 54 to 453 s each on 16 vCPUs (AMD EPYC, Intel Xeon).", "r²SCAN+rVV10 single point on a slab, with a search for lower electronic states, 2 runs (140 to 176 atoms): 193 to 318 s each on 16 vCPUs (AMD EPYC, Intel Xeon).", "optB88-vdW single point on a slab, with a search for lower electronic states, 2 runs (140 to 176 atoms): 64 to 87 s each on 16 vCPUs (AMD EPYC, Intel Xeon).", "RPBE single point on a slab, with a search for lower electronic states, 2 runs (140 to 176 atoms): 33 to 61 s each on 16 vCPUs (AMD EPYC, Intel Xeon).", "rev-vdW-DF2 force constants of an adsorbate by finite differences in the DFT code, 6 runs (176 atoms): 1,279 to 2,821 s each on 16 vCPUs (AMD EPYC, Intel Xeon)."]}